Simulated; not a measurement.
{"formula": "Sr2Ir2GaSi", "space_group": "P4mm", "property": "orbital make-up of the electronic states", "method": {"name": "r²SCAN, with Löwdin's projections of the states", "program": "our DFT code", "known_error": "In our tests on 61 crystals, our DFT code and VASP agreed within 0.05 eV on a centre and 1 point on a share nine times in ten, but another choice of orbitals often changes a share by 10 to 60% of itself, and typically moves a centre by 0.1 eV, or by 0.3 for an early metal's d and 0.7 for a metal's p."}, "notes": ["Our DFT code projects the states on free atoms' orbitals, made orthogonal by Löwdin's method, and our own script averages over energy, so counts and shares are approximate.", "A shell's centre is the mean energy of the middle 80% of its filled states, over all its element's atoms, and its marks are the means around their 10% and 90% points. Its count includes its share of the bonds, so a formally empty shell has one too.", "Energies are from the Fermi level, and states are counted down to −12 eV, or −17 for Ga 4s, Ga 4p and Si 3p. A shell may have gaps between its marks, so its centre is a mean and needn't be a level. Weight in a distant band can pull a mark far out, and the centre too.", "Densities of states are of both spins, and are converged to about 5%, except beside narrow peaks and in dips. Those at the Fermi level are averaged over about 0.1 eV, so beside a steep edge they take in its tail.", "The rest of the states lies in shells that aren't named, such as most elements' outer s, or in no orbital, as between the atoms. Most metals' empty p shells aren't projected on, so their neighbours' counts and shares take in part of that weight.", "The empty d shell of Sr is projected on for the shares, and not for the counts.", "The d shell of Sr is wide enough to take in part of the neighbours' states, so its weight at the Fermi level can be too high.", "These states are calculated without spin–orbit coupling, which would split Ir 5d."], "values": {"filled_shells": {"Ir 5d": {"electrons_per_atom": 8.2, "centre_eV": -3.13, "lower_mark_eV": -5.5, "upper_mark_eV": -1.5}, "Ga 4s": {"electrons_per_atom": 1.4, "centre_eV": -6.78, "lower_mark_eV": -8.0, "upper_mark_eV": -2.0}, "Ga 4p": {"electrons_per_atom": 2.7, "centre_eV": -2.72, "lower_mark_eV": -5.2, "upper_mark_eV": -0.7}, "Si 3p": {"electrons_per_atom": 3.1, "centre_eV": -3.64, "lower_mark_eV": -5.8, "upper_mark_eV": -0.9}}, "states_at_the_fermi_level_per_eV_per_atom": 0.47, "mean_states_per_eV_per_atom_in_ranges_from_the_fermi_level": {"−1.5 to 0 eV": 0.46, "−0.3 to 0 eV": 0.42, "0 to 0.3 eV": 0.57, "0 to 1.5 eV": 0.63}, "shares_at_the_fermi_level_percent": {"Sr 4d": 45, "Ir 5d": 19, "Ga 4p": 12, "Si 3p": 10, "Ga 4s": 1, "the rest": 13}, "states_at_the_fermi_level_per_eV_per_atom_of_its_element": {"Sr 4d": 0.64, "Ir 5d": 0.27, "Ga 4s": 0.024, "Ga 4p": 0.33, "Si 3p": 0.28}}, "structure": {"cell": {"a": 4.244, "c": 7.726}, "sites": [["Sr", "1a", 0, 0, 0], ["Sr", "1b", 0.5, 0.5, 0.3709], ["Ir", "2c", 0.5, 0, 0.6915], ["Ga", "1a", 0, 0, 0.5117], ["Si", "1b", 0.5, 0.5, 0.8348]], "relaxed_in": "r²SCAN", "starting_structure": "a calculated one from the Open Quantum Materials Database"}, "ground_state": {"method": "r²SCAN", "program": "our DFT code", "energy_above_hull_meV_per_atom": 8, "magnetic_order": "none"}, "notes_on_the_results": {"notes": ["Within 1.5 eV of the Fermi level the density of states, per eV and atom and averaged over about 0.1 eV, is highest (1.12) at −1.35 eV. Within 1.5 eV of the Fermi level it is lowest (0.16) at −0.60 eV."]}, "run_times": {"this_property": ["Our DFT code, r²SCAN single point with density of states, 2 runs (6 atoms, 405 k-points, 2,304-point k-mesh for the density of states): 56 to 64 s each on 4 vCPUs (AMD EPYC).", "Of these, the runs added for the analysis of the shells (methods run: r²SCAN) used 4.3 vCPU-minutes.", "Of these, the runs added for the analysis of the Fermi level (methods run: r²SCAN) used 3.7 vCPU-minutes.", "A calculation may also rest on runs that weren't added for it."]}}